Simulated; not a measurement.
{"formula": "KZnIn6", "space_group": "P4/mmm", "property": "electric field gradients and quadrupole couplings", "method": {"name": "r²SCAN", "program": "dft", "known_error": "In our tests on 74 crystals, 83 quadrupole couplings of various elements lay typically 10% from the measured ones, and within 25% four times in five, though small ones can be far off."}, "notes": ["The gradients are for atoms at rest. Vzz is the tensor's principal value of largest size. A coupling is the size of eQVzz/h, for the isotope's tabulated quadrupole moment Q (Stone, IAEA, INDC(NDS)-0833, 2021). A site's number counts its element's sites in the structure's order.", "Spin–orbit coupling is left out, which can move the gradients at and beside In. In our tests it moved some heavy elements' by next to nothing, and Bi's in Bi₂Se₃ by over half."], "caution": "Some of these results are doubtful; see the notes after them.", "values": {"sites": {"K": {"Vzz_1e21_V_per_m2": 0.26, "asymmetry": 0.0, "isotope": "39K", "quadrupole_coupling_size_MHz": 0.376, "highest_NQR_line_MHz": 0.188}, "Zn": {"Vzz_1e21_V_per_m2": 0.09, "asymmetry": 0.0, "isotope": "67Zn", "quadrupole_coupling_size_MHz": 0.257, "highest_NQR_line_MHz": 0.077}, "In1": {"Vzz_1e21_V_per_m2": -4.22, "asymmetry": 0.0, "Vzz_axis": "along c (towards a neighbouring In)", "isotope": "115In", "quadrupole_coupling_size_MHz": 78.8, "highest_NQR_line_MHz": 13.1}, "In2": {"Vzz_1e21_V_per_m2": -6.14, "asymmetry": 0.35, "Vzz_axis": "along c (towards a neighbouring In)", "isotope": "115In", "quadrupole_coupling_size_MHz": 115, "highest_NQR_line_MHz": 18.9}}}, "structure": {"cell": {"a": 4.97, "c": 8.995}, "sites": [["K", "1a", 0, 0, 0], ["Zn", "1b", 0, 0, 0.5], ["In", "2h", 0.5, 0.5, 0.1575], ["In", "4i", 0, 0.5, 0.3336]], "relaxed_in": "r²SCAN", "starting_structure": "a calculated one from the Alexandria database"}, "ground_state": {"method": "r²SCAN", "program": "dft", "energy_above_hull_meV_per_atom": 3, "magnetic_order": "none"}, "notes_on_the_results": {"notes": ["By Löwdin's projections, In1's p orbital along the axis of Vzz holds 0.77 electrons, and the two across it 0.74 each on average; In2's p orbital along the axis of Vzz holds 0.74 electrons, and the two across it 0.66 each on average. These counts move charge from anions to cations, so they compare only between sites with like neighbours, and to about 0.03 electron. In our tests an imbalance of under 0.2 electron followed the gradient poorly.", "At K and Zn, a coarser mesh of k-points may change the gradient by up to a quarter, or by 0.04 × 10²¹ V/m² where it is small."]}, "run_times": {"this_property": ["r²SCAN single point with electric field gradients (8 atoms, 1,728 k-points): 16 s on 16 vCPUs (Intel Xeon).", "r²SCAN single point with electric field gradients (8 atoms, 810 k-points): 57 s on 4 vCPUs (Intel Xeon).", "r²SCAN single point (8 atoms, 384 k-points): 31 s on 4 vCPUs (Intel Xeon).", "Together these used 10 vCPU-minutes."]}}